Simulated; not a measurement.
{"formula": "TlAuPSe2S", "space_group": "C2/m", "property": "spin–orbit splittings at the band edges", "method": {"name": "r²SCAN with spin–orbit coupling", "program": "dft", "known_error": "In our tests on 11 semiconductors with no atom heavier than tellurium, r²SCAN's split-off energies were typically 5% under the measured ones (in Carrier and Wei, arXiv:cond-mat/0403409), while its gaps are usually too narrow, and its spin splittings have had only one test against measurement (Sakano et al., arXiv:1205.3005)."}, "notes": ["The bands, and so the gap, were made self-consistent with spin–orbit coupling, with no atom moved.", "The crystal has an inversion, which with time reversal keeps every level twofold, so no band's spins are split.", "Coordinates of k are in the reciprocal axes of the conventional cell.", "The remaining notes are on the crystal's structure and ground state.", "The gap in r²SCAN+rVV10 is typically 20 to 30% too narrow, by our tests."], "structure": {"cell": {"a": 12.059, "b": 7.128, "c": 8.331, "beta": 121.92}, "sites": [["Tl", "4i", 0.2181, 0, 0.7811], ["Au", "4g", 0, 0.2623, 0], ["P", "4i", 0.4645, 0, 0.3448], ["Se", "8j", 0.0614, 0.2421, 0.3275], ["S", "4i", 0.2704, 0, 0.1909]], "relaxed_in": "r²SCAN+rVV10", "starting_structure": "a calculated one from the Open Quantum Materials Database"}, "values": {"r²SCAN_gap_without_the_coupling_eV": 1.3, "r²SCAN_gap_with_the_coupling_eV": 1.25, "valence_top_at": "zone-boundary point k = (1, 0, −0.5)", "conduction_bottom_at": "near k = (0.34, 0, −0.49)", "valence_spin_splitting_meV": 0, "valence_spin_splitting_coefficient_α_eV_Å": 0, "conduction_spin_splitting_meV": 0, "conduction_spin_splitting_coefficient_α_eV_Å": 0}, "ground_state": {"method": "r²SCAN+rVV10", "program": "dft", "energy_above_hull_meV_per_atom": 3, "magnetic_order": "none"}, "notes_on_the_results": {"notes": ["Without the coupling, neither edge is a threefold level that lies clear of the other bands, so no split-off energy is given."]}, "run_times": {"this_property": ["r²SCAN single point, 2 runs (12 atoms): 9 s (36 k-points) and 17 s (120 k-points) on 4 vCPUs (AMD EPYC).", "r²SCAN single point with band energies (12 atoms, 36 k-points, bands at 68 k-points): 9 s on 16 vCPUs (AMD EPYC).", "r²SCAN single point with band energies, 2 runs (12 atoms, 36 k-points): 12 s (bands at 15 k-points) and 17 s (bands at 43 k-points) on 4 vCPUs (AMD EPYC).", "r²SCAN+SOC single point with band energies (12 atoms, 36 k-points, with a search for the band edges over many further k-points): 16 s on 16 vCPUs (AMD EPYC).", "Together these used 10 vCPU-minutes."]}}